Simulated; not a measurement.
{"formula": "BaPb4S5", "space_group": "Immm", "property": "Bader charges", "method": {"name": "r²SCAN+rVV10, with Bader's analysis of the density", "program": "our DFT code", "known_error": "In our tests on over 100 crystals, our DFT code's and VASP's mean charges of an element differed by 0.01 e in the median, and by about 0.3 e at most, in perchlorates, where our DFT code's match a calculation with all the electrons."}, "notes": ["Sites are numbered by element in the order of the structure's list, and are given only where an element's atoms differ by 0.05 e or more.", "A Bader charge is not an oxidation state: in a salt it's usually smaller, and in an alloy it also counts how the atoms share the space.", "Our own script averages the atoms' charges, and gives any maximum of the density on a bond between two like atoms of a non-metal or metalloid to those atoms.", "The values leave out spin–orbit coupling.", "The remaining notes are on the crystal's structure and ground state.", "Without spin–orbit coupling, the gap in r²SCAN+rVV10 of a compound of Pb, Bi or Po can be far wider than the real one, as it is in PbTe and Bi₂Te₃.", "With spin–orbit coupling a gap in r²SCAN+rVV10 is usually too narrow, so it needn't be nearer the real one than the gap without."], "structure": {"cell": {"a": 4.258, "b": 6.04, "c": 21.368}, "sites": [["Ba", "2a", 0, 0, 0], ["Pb", "4i", 0, 0, 0.2023], ["Pb", "4i", 0, 0, 0.3978], ["S", "2d", 0.5, 0, 0.5], ["S", "4j", 0.5, 0, 0.107], ["S", "4j", 0.5, 0, 0.3023]], "relaxed_in": "r²SCAN+rVV10", "starting_structure": "a calculated one from the Alexandria database"}, "values": {"mean_charges_e": {"Ba": 1.45, "Pb": 1.05, "S": -1.13}, "charges_of_unlike_sites_e": {"S1": -1.19, "S2": -1.16, "S3": -1.07}, "mean_basin_volumes_Å3": {"Ba": 25.9, "Pb": 25.0, "S": 29.7}}, "ground_state": {"method": "r²SCAN+rVV10", "program": "our DFT code", "energy_above_hull_meV_per_atom": 10, "magnetic_order": "none"}, "run_times": {"this_property": ["Our DFT code, r²SCAN+rVV10 single point with Bader charges (10 atoms, 200 k-points): 20 s on 4 vCPUs (AMD EPYC)."]}}